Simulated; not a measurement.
{"formula": "ZnSiN2", "space_group": "Pna2_1", "property": "dielectric response", "method": {"name": "r²SCAN perturbation theory, at 0 K", "program": "dft", "known_error": "In our tests against measurements, in r²SCAN, electronic permittivities of main-group and closed-shell compounds were typically 4% too high (65 crystals), and static ones under 20 were 4% off (85, mostly measured at room temperature)."}, "notes": ["The indices and the reflectance, at normal incidence, hold well below the gap and above the vibrations, and the polarisability is by Clausius and Mossotti's relation. A single permittivity is a mean over directions, and the single index and the reflectance follow from the mean electronic permittivity. The principal indices are listed lowest first, and the birefringence is their spread.", "Tensors have x along a and y in the plane of a and b, and a Born tensor is that of the atom at its site's listed position, with a row for each direction of the field. An element's sites are numbered in the structure's order.", "The listed frequencies are harmonic, at Γ and transverse, with each degenerate set given once. Stability away from Γ wasn't calculated.", "The static permittivity is for a cell that keeps its shape, so it leaves out any part from a piezoelectric strain.", "The remaining notes are on the crystal's structure and ground state.", "The gap in r²SCAN is typically 20 to 30% too narrow, by our tests."], "structure": {"cell": {"a": 5.235, "b": 6.254, "c": 5.022}, "sites": [["Zn", "4a", 0.0837, 0.1245, 0], ["Si", "4a", 0.0727, 0.6251, 0.0009], ["N", "4a", 0.0555, 0.5988, 0.3468], ["N", "4a", 0.1077, 0.1519, 0.4055]], "relaxed_in": "r²SCAN", "starting_structure": "a calculated one from the Materials Project"}, "values": {"static_permittivity": 9.35, "electronic_permittivity": 4.8, "ionic_permittivity": 4.56, "refractive_index": 2.19, "principal_refractive_indices": [2.167, 2.196, 2.208], "birefringence": 0.04, "reflectance_below_the_gap": 0.139, "electronic_polarisability_Å3_per_formula_unit": 5.48, "static_permittivity_tensor": [[9.18, 0, 0], [0, 9.06, 0], [0, 0, 9.83]], "electronic_permittivity_tensor": [[4.7, 0, 0], [0, 4.82, 0], [0, 0, 4.87]], "born_charges_e": [{"site": "Zn", "mean": 1.98, "tensor": [[1.88, 0.01, -0.04], [0.04, 1.99, 0], [-0.03, 0.03, 2.07]]}, {"site": "Si", "mean": 3.23, "tensor": [[3.25, 0.06, 0.05], [-0.01, 3.16, 0.06], [-0.01, -0.05, 3.27]]}, {"site": "N1", "mean": -2.6, "tensor": [[-2.23, -0.14, 0.1], [-0.21, -2.58, 0.3], [0.1, 0.31, -3.0]]}, {"site": "N2", "mean": -2.6, "tensor": [[-2.9, 0.3, -0.07], [0.32, -2.57, -0.17], [-0.08, -0.13, -2.34]]}], "infrared_active_frequencies_cm-1": [145, 154, 181, 181, 182, 194, 252, 267, 289, 303, 387, 440, 457, 482, 488, 509, 523, 540, 542, 583, 623, 648, 685, 702, 718, 730, 778, 872, 880, 885, 907, 912, 946], "permittivity_that_each_adds": [0.0, 0.01, 0.01, 0.02, 0.0, 0.0, 0.36, 0.49, 0.39, 0.01, 0.01, 0.07, 0.0, 0.01, 0.01, 0.17, 0.12, 0.41, 0.03, 0.51, 0.01, 0.03, 0.09, 0.45, 0.2, 0.34, 0.0, 0.0, 0.28, 0.17, 0.05, 0.25, 0.06], "other_optical_frequencies_cm-1": [148, 166, 197, 316, 380, 452, 563, 575, 638, 765, 901, 926], "highest_polar_longitudinal_frequency_cm-1": 1022}, "measured": ["Measured on ZnSiN2 (Pna21): refractive index 2.205 (film, at 676.4 nm, along c, TE max guided mode, assumed to be n_z).", "Measured on ZnSiN2 (Pna21): refractive index 2.179 (film, at 676.4 nm, in the basal plane, TE min guided mode, assumed to be n_x)."], "ground_state": {"method": "r²SCAN", "program": "dft", "energy_above_hull_meV_per_atom": 0, "magnetic_order": "none"}, "notes_on_the_results": {"notes": ["Of the 4.56 that the ions add to the mean permittivity, 0.51 comes from the vibration at 583 cm⁻¹ (kinetic energy 72% N and 27% Si), 0.49 from that at 267 cm⁻¹ (45% Zn, 33% Si and 22% N) and 0.45 from that at 702 cm⁻¹ (51% N and 49% Si). The lowest vibration that adds 0.1 or more is at 252 cm⁻¹ (45% Zn, 34% Si and 21% N), and adds 0.36. The polar vibrations' mean frequency, weighted by what each adds and taken over inverse squares, is 424 cm⁻¹. That leaves out those under 252 cm⁻¹, which together add only 0.04.", "The lowest optical vibration's kinetic energy is 93% Zn, and the highest one's 82% N and 17% Si."]}, "run_times": {"this_property": ["r²SCAN DFPT Γ-point phonons, permittivity and Born charges with their ground state (16 atoms, 72 k-points, 288-point k-mesh for the field's response in a reduced basis): 5.5 min on 16 vCPUs (AMD EPYC)."]}}